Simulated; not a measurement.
{"formula": "CaHfSiO5", "space_group": "C2/c", "property": "large polarons", "method": {"name": "r²SCAN, by Fröhlich's model and Feynman's solution of it, from the band masses, the Born charges and the vibrations at Γ", "program": "dft", "known_error": "In our tests on six simple semiconductors and halides, the electrons' coupling lay within 20% of the value that follows from measurements in five (listed by Devreese, arXiv:cond-mat/0004497) and was half of it in CuCl (whose measured phonon we took from memory), and holes, edges of d or f bands and compounds of Pb, Bi or Po weren't tested."}, "notes": ["The values leave out spin–orbit coupling.", "The remaining notes are on the crystal's structure and ground state.", "The gap in r²SCAN is typically 20 to 30% too narrow, by our tests."], "caution": "Some of these results are doubtful; see the notes after them.", "structure": {"cell": {"a": 6.738, "b": 8.904, "c": 7.367, "beta": 113.47}, "sites": [["Ca", "4e", 0, 0.3342, 0.25], ["Hf", "4a", 0, 0, 0], ["Si", "4e", 0, 0.6795, 0.25], ["O", "4e", 0, 0.0867, 0.25], ["O", "8f", 0.1064, 0.2141, 0.6302], ["O", "8f", 0.1753, 0.4345, 0.907]], "relaxed_in": "r²SCAN", "starting_structure": "a calculated one from the Alexandria database"}, "values": {"electron_frohlich_coupling": null, "electron_polaron_binding_meV": null, "electron_polaron_mass_m_e": null, "hole_frohlich_coupling": null, "hole_polaron_binding_meV": null, "hole_polaron_mass_m_e": null, "mean_longitudinal_polar_phonon_meV": null}, "ground_state": {"method": "r²SCAN", "program": "dft", "energy_above_hull_meV_per_atom": 7, "magnetic_order": "none"}, "notes_on_the_results": {"notes": ["A vibration at Γ is imaginary, at 51i cm⁻¹, so the crystal would distort. That vibration's kinetic energy is 77% Ca and 20% O. The model can't be solved with that vibration. ε∞, which doesn't depend on the vibrations, is 3.34."]}, "run_times": {"this_property": ["r²SCAN DFPT Γ-point phonons, permittivity and Born charges with their ground state (16 atoms, 48 k-points, further k-points of its own for the field's response): 32 s on 16 vCPUs (AMD EPYC).", "r²SCAN single point with band energies, 2 runs (16 atoms, 48 k-points): 9 s (bands at 105 k-points) and 9 s (bands at 197 k-points) on 16 vCPUs (AMD EPYC).", "r²SCAN single point with band energies, 3 runs (16 atoms, 48 k-points): from 8 s (bands at 1 k-point) to 14 s (bands at 30 k-points) on 4 vCPUs (AMD EPYC), summing to 35 s.", "Together these used 16 vCPU-minutes."]}}